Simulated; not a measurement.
{"formula": "Ba4Rh3O10", "space_group": "P2_1/c", "property": "band gap", "method": {"name": "HSE06, without phonons or spin–orbit coupling", "program": "dft", "known_error": "In our one test on a magnet of a 4d or 5d metal HSE06's gap was about 2 eV wider than the measured one, and in 44 magnetic insulators of 3d metals it missed by 0.7 eV on average."}, "notes": ["The least direct gap is taken within one spin.", "HSE06's band edges were sought on its k-mesh, at points where the ground state's bands lie at or near their edges, and where its own levels pointed to a narrower gap. So a place that symmetry doesn't fix is usually taken from those bands, and is only rough.", "An atomic sphere holds only a third to three quarters of a 4d or 5d ion's spin.", "Coordinates of k are in the reciprocal axes of the conventional cell.", "The remaining notes are on the crystal's structure and ground state.", "Without a U, r²SCAN can turn an insulating oxide or halide with moments into a metal.", "r²SCAN can give a metal moments that are too large, or that the real one lacks, and can choose the wrong order."], "caution": "Some of these results are doubtful; see the notes after them.", "values": {"band_gap_eV": 0.98, "gap_type": "indirect", "valence_top_at": "zone-boundary point k = (0, 0.5, 0)", "conduction_bottom_at": "zone-boundary point k = (0.5, 0, −0.5)", "least_direct_gap_eV": 1.01, "least_direct_gap_at": "near k = (0.44, 0, −0.36)", "sizes_of_the_largest_moments_within_atomic_spheres_μB": {"Rh": 0.57, "O": 0.15}}, "structure": {"cell": {"a": 7.256, "b": 13.183, "c": 5.74, "beta": 112.28}, "sites": [["Ba", "4e", 0.0713, 0.1392, 0.5246], ["Ba", "4e", 0.4763, 0.1052, 0.2296], ["Rh", "2a", 0, 0, 0], ["Rh", "4e", 0.2544, 0.6518, 0.6458], ["O", "4e", 0.0624, 0.1505, 0.0088], ["O", "4e", 0.2169, 0.5441, 0.3795], ["O", "4e", 0.2114, 0.5301, 0.8349], ["O", "4e", 0.2552, 0.7285, 0.9499], ["O", "4e", 0.4599, 0.1408, 0.7179]], "relaxed_in": "r²SCAN", "starting_structure": "a guess, made by putting other elements into another crystal's structure, and relaxing or resizing it with learned potentials"}, "ground_state": {"method": "r²SCAN", "program": "dft", "energy_above_hull_meV_per_atom": 0, "band_gap_eV": 0.0, "magnetic_order": "ferromagnetic", "kind_of_order_is_decided_in_this_method": false}, "notes_on_the_results": {"notes": ["Both edges belong to the minority spin.", "HSE06 can hold up moments and open a false gap in a compound of a 4d or 5d metal that is really a metal, as many ruthenates and molybdates are.", "The structure was relaxed as a metal's, since r²SCAN leaves it no gap.", "The remaining notes are on the crystal's structure and ground state.", "The magnetic order is undecided, since the lowest states are too close to rank with confidence.", "The ground state leaves out spin–orbit coupling, which is strong on Rh, and can change or remove the moments, and with them the order and any gap."]}, "run_times": {"this_property": ["HSE06 single point with band energies, 3 runs (34 atoms, 40 k-points, spin-polarised): from 2.7 min to 2.9 min (both of those: bands at 11 k-points) on 32 vCPUs (AMD EPYC), summing to 8.3 min.", "PBEsol+U single point, 7 runs (34 atoms, 6 k-points, spin-polarised): 17 to 25 s each on 4 vCPUs (AMD EPYC), summing to 2.5 min.", "PBEsol+U search for the lowest filling of the orbitals (34 atoms, 6 k-points, spin-polarised, light settings): 3.0 min on 4 vCPUs (AMD EPYC).", "Together these used 4.8 vCPU-hours."]}}